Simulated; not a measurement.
{"formula": "La4Ni3O8", "space_group": "I4/mmm", "property": "barrier to an ion's migration", "of": {"ion": "La", "charge": 3, "mechanism": "vacancy", "path": "the easiest that leads in all three directions"}, "method": {"name": "r²SCAN+U (U = 2.4 eV on Ni) in a supercell, on paths from nudged elastic bands in the learned potential PET-OMat", "program": "The DFT code, with UPET 0.3.1 and ASE 3.30 for the paths", "known_error": ""}, "notes": ["The barrier is the least energy, above the lowest form of one isolated vacancy, at which the hops that were found join into one network in three directions. The energy to make the vacancy, its binding to other defects, and zero-point motion are left out.", "The supercell has 60 atoms and repeats every 8.1 Å, with the crystal's lattice held. The vacancy is made by removing La³⁺, against a uniform background charge, so no polaron goes with it. A real vacancy may take a lower charge than that.", "The potential's own figures come from structures that the learned potential PET-OMat relaxed and DFT didn't. The potential was trained on PBE, and has no notion of charge.", "The limiting hop is that of DFT's path, and needn't be the one that sets the potential's own barrier.", "An element's sites are numbered in the order in which the structure lists them.", "The search follows a limited number of forms and hops, and can miss a lower path.", "Fixed settings of the search for hops, unless a run says otherwise: BFGS relaxes the defect's forms to 0.015 eV/Å or for 150 steps, whichever comes first. Each hop is first relaxed halfway along, in up to 5 of the roomiest ways past the atoms in between. Only hops that may bear on a barrier, and a few more, get a band, by one of those ways. Another way gets one only if its middle lies below that band's top, so a lower way can be missed. A band starts with 5 to 9 images between its ends, and has springs of 1 eV/Å² and the improved tangent. FIRE moves it to 0.3 eV/Å or for 25 steps, and then, with its top image climbing and looser limits for the others, to 0.04 eV/Å or for 80 steps. A band that passes a resting place is split there. A top image that hasn't settled is then moved on its own, by BFGS. A hop is given up if its ends relax to other places, if over 0.12 eV/Å is left on its top image, or if an atom jumps over 2.2 Å between images. In a larger cell BFGS relaxes each form and saddle to 0.01 eV/Å or for 110 steps, with a saddle kept from moving along its unstable mode, or along its band if none is found. It counts as lost there if its fastest atom's distance to one of its 4 nearest neighbours changes by over 0.3 Å. Any band still running 120 minutes into the search is stopped, and so is any relaxation at 180 minutes.", "Fixed settings of the denser bands in PET-OMat: up to 12 hops that still have no saddle, and may decide the easiest path or the barrier that was asked for, get such bands from two starts, and keep the lower. Those have 7 to 35 images between their ends, whatever number the run has set, and springs of 5 eV/Å². FIRE moves them whole for up to 250 steps, and only then do their top images climb, by BFGS. They are given up 220 minutes into the search, and in this potential the search's other two limits on time are 180 minutes longer than usual.", "Fixed settings of DFT's correction of a hop: it takes up to 10 quasi-Newton steps, which start from the potential's force constants and move no atom over 0.2 Å. They end once the next is predicted to change the energy by under 0.02 eV, or 0.06 after the last that is allowed, and that change is added. A saddle whose first forces reach 0.15 eV/Å (rms) is also tested by a step off it, if any step is left.", "The remaining notes are on the crystal's structure and ground state.", "In our tests on oxides, the gap in r²SCAN with a U missed measured ones by 0.5 eV on average, and was about as often too wide as too narrow.", "r²SCAN+U can choose the wrong magnetic order, or give one to a crystal that really has none."], "caution": "Some of these results are doubtful; see the notes after them.", "structure": {"cell": {"a": 4.026, "c": 25.648}, "sites": [["La", "4e", 0, 0, 0.2993], ["La", "4e", 0, 0, 0.4339], ["Ni", "2a", 0, 0, 0], ["Ni", "4e", 0, 0, 0.1196], ["O", "4c", 0, 0.5, 0], ["O", "4d", 0, 0.5, 0.25], ["O", "8g", 0, 0.5, 0.1252]], "relaxed_in": "r²SCAN+U (U = 2.4 eV on Ni)", "starting_structure": "a measured one from the Crystallography Open Database"}, "values": {"barrier_in_all_three_directions_eV": 4.71, "hops_calculated_in_DFT": [{"between": "La2 and La1", "length_Å": 3.45, "direction": "along c", "saddle_above_the_lowest_form_eV": 3.28}, {"between": "La1 and La1", "length_Å": 3.81, "saddle_above_the_lowest_form_eV": 4.71}], "energy_above_the_lowest_form_eV": {"La2": 0.0, "the form that turned up along a path": 0.91}, "neighbours_of_the_moving_ion": {"at_the_limiting_saddle": "2 O at 2.17 Å", "nearest_other_atom_there": "O at 3.04 Å", "nearest_O_when_it_is_on_its_lattice_site": "4 at 2.38 Å"}, "by_the_learned_potential_alone": {"barrier_in_all_three_directions_without_size_correction_eV": 3.88, "energies_along_the_limiting_hop_without_size_correction_eV": [2.59, 2.56, 2.59, 2.26, 2.22, 2.39, 2.31, 2.25, 2.28, 2.3, 2.31, 2.51, 3.11, 3.2, 3.44, 3.62, 3.28, 2.97, 2.52, 1.87, 1.17, 0.55, 0.12, 0.0, 0.13, 0.64, 1.17, 1.41, 1.15, 0.96, 0.95, 1.28, 2.01, 2.72, 2.83, 2.61, 2.56], "limiting_hop_bows_by_Å": 0.5}}, "ground_state": {"method": "r²SCAN+U", "program": "dft", "energy_above_hull_meV_per_atom": 122, "magnetic_order": "antiferromagnetic"}, "notes_on_the_results": {"notes": ["As the potential relaxes it in this supercell, without DFT, the vacancy can rest in several forms. The lowest turned up only along one of the paths, and is at La1 (2 atoms of Ni have moved up to 2.2 Å). Another, which is 0.04 eV higher, is at La2. Another, which is 2.58 eV higher, is at La1.", "The potential, which knows no charge, moves atoms of another element by over 0.7 Å, so DFT also started the charged vacancy without that move. The two starts ended differently. At its last step, settled or not, the one without the move lay 1.96 eV above the lowest form in r²SCAN+U.", "The potential's figures are counted from its own lowest form, which it puts 0.04 eV below the one that is lowest in r²SCAN+U.", "The path also needs 1 other kind of hop, with a lower saddle, which this calculation left to the potential.", "The barrier isn't corrected for the strain between the defect and its periodic copies, which is often worth 0.1 eV. The potential's correction, from a cell of 300 atoms (16.4 Å), wasn't applied, since the potential misses r²SCAN+U's energy for a form or saddle here by over 0.2 eV. With the larger cell's energies, the potential's own barrier would go from 3.88 to 3.94 eV. No elastic band was run there, and its forms and saddles were only relaxed again, so one of them may have turned into another. By a sum over point charges, the charge's interaction with its copies makes the barrier too high by about 1.0 eV divided by the static permittivity, which wasn't calculated.", "In the potential, and before any correction for the cell's size, the limiting hop has a resting place on the way, 3.62 eV below the saddle.", "The supercell's net moment is 0.0 μB with the vacancy at rest, and 2.0 at the saddle. Each was started from one pattern of spins, and other states of the spins or orbitals, which weren't searched, could shift the barrier.", "On the potential's vacancy and saddle, r²SCAN+U found forces of 0.72 eV/Å (rms). Relaxing them in r²SCAN+U moved atoms by up to 0.20 Å. That took 7 steps for the vacancy and 4 steps for the saddle.", "Of 7 candidate hops, the potential has a finished band for 4. The search dropped 2 of the 7 beforehand, for lying over about 5 eV halfway or for sliding to another resting place. With no correction for the cell's size, it has the limiting hop's top at 3.62 eV. The lowest hops that this calculation left to the potential are one from La2 to La2, of 3.39 Å along c, with its top at 1.86 eV; one from La2 to La2, of 4.03 Å along a, at 3.11 eV. Those with no finished band include one from La1 to La1, of 4.03 Å along a, whose roughly relaxed middle lies at 4.23 eV.", "DFT puts the potential's lowest form 0.91 eV above the form that is lowest in DFT, so the potential's paths are a poor guide, and the barrier may be far too high.", "The easiest path, which crosses the crystal in the ab plane, takes 3.32 eV with a size correction, by a calculation that rests partly on structures which only the potential relaxed.", "The potential's own barrier is rough, as any over 3 eV is, since a potential learns few cells that are so squeezed. PET-OMat learned the oxides and fluorides of Ni with a Hubbard U. PET-OMat takes no spins as input, and learned mostly from parallel ones.", "In the supercell the potential has 3.08 eV for the saddle that limits its own easiest path, and on the same structures, with no atom moved, a second potential, MACE-MPA-0, has 3.73 eV.", "The remaining notes are on the crystal's structure and ground state.", "The lowest calculated mixture of competing phases rests on the fitted energy of Ni, with which that metal's compounds are usually off by 0.1 eV for each of its atoms, and seldom by over 0.3. Alloys and other metal-rich compounds of Ni are left out in r²SCAN+U, and one of them might lower the mixture."]}, "run_times": {"this_property": ["The learned potential PET-OMat, relaxations and nudged elastic bands for a vacancy's hops, then single points of the smaller cell in MACE-MPA-0 (59 atoms, at least 4 paths, minima and saddles relaxed again with 299 atoms): 27 min on 16 vCPUs (AMD EPYC).", "The learned potential PET-OMat, finite-difference Hessian to precondition DFT's steps, 5 runs (59 atoms): 27 to 37 s each on 4 vCPUs, summing to 2.7 min.", "r²SCAN+U single point, 15 runs (59 atoms, 9 k-points, spin-polarised, charged cell): 33 s to 13 min each on 16 vCPUs (Intel Xeon), summing to 38 min.", "r²SCAN+U single point, 21 runs (59 atoms, 9 k-points, spin-polarised, charged cell): 28 to 88 s each on 16 vCPUs (AMD EPYC), summing to 20 min.", "Together these used 23 vCPU-hours."]}}